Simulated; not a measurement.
{"formula": "Cu2MgRh4S8", "space_group": "R-3m", "property": "dielectric response", "method": {"name": "r²SCAN perturbation theory, at 0 K", "program": "dft"}, "notes": ["In our tests on crystals that have gaps under 1.5 eV and no Pb or Bi, the electronic permittivity was up to 40% off.", "Our six compounds of Cu had electronic permittivities 15 to 38% too high.", "The indices and the reflectance, at normal incidence, hold well below the gap and above the vibrations, and the polarisability is by Clausius and Mossotti's relation. A single permittivity is a mean over directions, and the single index and the reflectance follow from the mean electronic permittivity. The principal indices are listed lowest first, and the birefringence is their spread.", "Tensors have x along a and y in the plane of a and b, and a Born tensor is that of the atom at its site's listed position, with a row for each direction of the field. An element's sites are numbered in the structure's order.", "The listed frequencies are harmonic, at Γ and transverse, with each degenerate set given once. Stability away from Γ wasn't calculated.", "The remaining notes are on the crystal's structure and ground state.", "r²SCAN puts Cu's and Ag's filled d levels too high, so such a compound's gap is typically 0.6 to 1.1 eV too narrow, and can close."], "caution": "Some of these results are doubtful; see the notes after them.", "values": {"static_permittivity": 21.1, "electronic_permittivity": 15.1, "ionic_permittivity": 5.98, "refractive_index": 3.89, "principal_refractive_indices": [3.873, 3.873, 3.929], "birefringence": 0.056, "reflectance_below_the_gap": 0.349, "electronic_polarisability_Å3_per_formula_unit": 48.8, "static_permittivity_tensor": [[23.0, 0, 0], [0, 23.0, 0], [0, 0, 17.5]], "electronic_permittivity_tensor": [[15.0, 0, 0], [0, 15.0, 0], [0, 0, 15.4]], "born_charges_e": [{"site": "Cu", "mean": 0.14, "tensor": [[0.03, 0, 0], [0, 0.03, 0], [0, 0, 0.35]]}, {"site": "Mg", "mean": 3.22, "tensor": [[3.59, 0, 0], [0, 3.59, 0], [0, 0, 2.46]]}, {"site": "Rh1", "mean": 1.95, "tensor": [[1.32, 0, 0], [0, 1.32, 0], [0, 0, 3.2]]}, {"site": "Rh2", "mean": 0.94, "tensor": [[0.68, 0, 0], [0, 1.24, -0.02], [0, 0.06, 0.9]]}, {"site": "S1", "mean": -0.32, "tensor": [[-0.48, 0, 0], [0, -0.48, 0], [0, 0, 0.02]]}, {"site": "S2", "mean": -1.27, "tensor": [[-1.22, 0.12, -0.56], [0.12, -1.08, 0.32], [-0.48, 0.28, -1.52]]}], "infrared_active_frequencies_cm-1": [65, 106, 147, 160, 197, 201, 212, 262, 272, 294, 302, 311, 315, 364, 366, 390], "permittivity_that_each_adds": [2.41, 0.98, 0.16, 1.12, 0.12, 0.02, 0.04, 0.04, 0.11, 0.18, 0.26, 0.16, 0.08, 0.1, 0.18, 0.01], "other_optical_frequencies_cm-1": [74, 123, 170, 258, 259, 280, 286, 296, 300, 349, 366, 398], "highest_polar_longitudinal_frequency_cm-1": 391}, "structure": {"cell": {"a": 6.958, "c": 17.733}, "sites": [["Cu", "6c", 0, 0, 0.1402], ["Mg", "3a", 0, 0, 0], ["Rh", "3b", 0, 0, 0.5], ["Rh", "9e", 0.5, 0, 0], ["S", "6c", 0, 0, 0.2643], ["S", "18h", 0.1533, 0.8467, 0.5861]], "relaxed_in": "r²SCAN", "starting_structure": "a calculated one from the Materials Project"}, "ground_state": {"method": "r²SCAN", "program": "dft", "energy_above_hull_meV_per_atom": 59, "magnetic_order": "none"}, "notes_on_the_results": {"notes": ["The k-mesh may be coarse for the vibrations. It wasn't refined further, since a small error in their forces would change the static permittivity by under 4%.", "The least direct gap is only 0.41 eV in r²SCAN, whose gaps are usually too narrow, so the electronic permittivity and the figures that grow with it may be too large. In our tests r²SCAN's ε∞ was 7% above measurement in GaAs, but 29% in Cu₂O, whose band edge has d states.", "Of the 5.98 that the ions add to the mean permittivity, 2.41 comes from the vibration at 65 cm⁻¹ (kinetic energy 72% Cu and 17% Mg), 1.12 from that at 160 cm⁻¹ (53% Rh, 33% Mg and 12% S) and 0.98 from that at 106 cm⁻¹ (44% Rh, 24% Mg and 23% S). The polar vibrations' mean frequency, weighted by what each adds and taken over inverse squares, is 91 cm⁻¹.", "The lowest optical vibration's kinetic energy is 72% Cu and 17% Mg, and the highest one's 93% S.", "The structure's symmetry forbids piezoelectricity.", "The remaining notes are on the crystal's structure and ground state.", "Learned potentials relaxed some other structures of this formula and put them higher, and DFT didn't calculate them, so one may still be lower."], "on_the_method": {"known_error": "In our tests against measurements, in r²SCAN, electronic permittivities over 5, in transition metals' compounds, were typically 16% too high (12 crystals), and static ones from 20 to 40 were 16% off (20, mostly measured at room temperature)."}}, "run_times": {"this_property": ["r²SCAN DFPT Γ-point phonons, permittivity and Born charges with their ground state (15 atoms, 196 k-points, 8×8×8 k-mesh for the density and further k-points of its own for the field's response): 2.8 min on 16 vCPUs (Intel Xeon)."]}}